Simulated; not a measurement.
{"formula": "CaPd(CO3)2", "space_group": "R-3", "property": "electric field gradients and quadrupole couplings", "method": {"name": "r²SCAN", "program": "dft", "known_error": "In our tests on 74 crystals, none a known magnet or with a U, 83 quadrupole couplings lay typically 10% from the measured ones, but small ones can be far off, and in four salts with nearly degenerate d orbitals Fe's Mössbauer splittings were mostly 1.6 to 3 times too large."}, "notes": ["The gradients are for atoms at rest. Vzz is the tensor's principal value of largest size. A coupling is the size of eQVzz/h, for the isotope's tabulated quadrupole moment Q (Stone, IAEA, INDC(NDS)-0833, 2021).", "The gradients are those of the magnetic state, whose order, uneven filling of the orbitals or slight distortion can give a site a gradient or an asymmetry that the structure's symmetry forbids. Where it makes a site's atoms differ, the largest is given. An NQR line leaves out the hyperfine field of that order, which would split it.", "The remaining notes are on the crystal's structure and ground state.", "r²SCAN can choose the wrong magnetic order, or give one to a crystal that really has none."], "caution": "Some of these results are doubtful; see the notes after them.", "structure": {"cell": {"a": 4.931, "c": 16.272}, "sites": [["Ca", "3a", 0, 0, 0], ["Pd", "3b", 0, 0, 0.5], ["C", "6c", 0, 0, 0.245], ["O", "18f", 0.0064, 0.2638, 0.2461]], "relaxed_in": "r²SCAN", "starting_structure": "a calculated one from the Alexandria database"}, "values": {"sites": {"Ca": {"Vzz_1e21_V_per_m2": -1.72, "asymmetry": 0.0, "isotope": "43Ca", "quadrupole_coupling_size_MHz": 1.7, "highest_NQR_line_MHz": 0.365}, "Pd": {"Vzz_1e21_V_per_m2": null}, "C": {"Vzz_1e21_V_per_m2": 2.88, "asymmetry": 0.0}, "O": {"Vzz_1e21_V_per_m2": 12.0, "asymmetry": 0.89, "Vzz_axis": "towards a neighbouring C", "isotope": "17O", "quadrupole_coupling_size_MHz": 7.4, "highest_NQR_line_MHz": 1.99}}}, "ground_state": {"method": "r²SCAN", "program": "dft", "energy_above_hull_meV_per_atom": 45, "magnetic_order": "antiferromagnetic", "kind_of_order_is_decided_in_this_method": false}, "notes_on_the_results": {"notes": ["In 10²¹ V/m², Vzz comes out as −0.53 (asymmetry 0.00) at Pd. That isn't given as a value, since it's what is left of large parts that cancel, on which our codes have disagreed.", "By Löwdin's projections, O's p orbital along the axis of Vzz holds 1.44 electrons, and the two across it 1.72 each on average. These counts move charge from anions to cations, so they compare only between sites with like neighbours, and to about 0.03 electron. In our tests such counts followed large changes of a gradient, but not always those of about 10%.", "Where the asymmetry is near 1, Vzz's sign and axis say little.", "The remaining notes are on the crystal's structure and ground state.", "The magnetic order is undecided, since the lowest states are too close to rank with confidence.", "The gap depends on the order: in r²SCAN and on the same k-points, another state, with a net moment of 2.0 μB per formula unit, has a gap that is 0.11 eV narrower.", "Without a U, the gap in r²SCAN of a compound with moments on an open d shell can be several times too narrow."]}, "run_times": {"this_property": ["r²SCAN single point with electric field gradients (20 atoms, 256 k-points, spin-polarised): 14 s on 16 vCPUs (AMD EPYC).", "r²SCAN single point (20 atoms, 256 k-points, spin-polarised): 15 s on 16 vCPUs (AMD EPYC).", "Together these used 7.7 vCPU-minutes."]}}